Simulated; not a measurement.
{"formula": "MgSeO3·6H2O", "space_group": "R3", "property": "orbital make-up of the electronic states", "method": {"name": "r²SCAN+rVV10, with Löwdin's projections of the states", "program": "our DFT code", "known_error": "In our tests on 61 crystals, our DFT code and VASP agreed within 0.05 eV on a centre and 1 point on a share nine times in ten, but another choice of orbitals often changes a share by 10 to 60% of itself, and typically moves a centre by 0.1 eV, or by 0.3 for an early metal's d and 0.7 for a metal's p."}, "notes": ["Our DFT code projects the states on free atoms' orbitals, made orthogonal by Löwdin's method, and our own script averages over energy, so counts and shares are approximate.", "A shell's centre is the mean energy of the middle 80% of its filled states, over all its element's atoms, and its marks are the means around their 10% and 90% points. Its count includes its share of the bonds, so a formally empty shell has one too.", "What a shell has below the lowest energy that is counted, as in the 2s bands of N, O and F, is left out, so its count can be short.", "Energies are from the valence-band top, and states are counted down to −12 eV. A shell may have gaps between its marks, so its centre is a mean and needn't be a level. Weight in a distant band can pull a mark far out, and the centre too.", "The shares of the highest filled and the lowest empty state are means over any states that are degenerate with them. Those within 0.3 eV can differ, since a flatter band nearby can outweigh that state.", "The rest of the states lies in shells that aren't named, such as most elements' outer s, or in no orbital, as between the atoms. Most metals' empty p shells aren't projected on, so their neighbours' counts and shares take in part of that weight.", "These states are calculated without spin–orbit coupling, which would split Se 4p.", "The remaining notes are on the crystal's structure and ground state.", "In a crystal of molecules, the gap in r²SCAN+rVV10 was typically 35 to 45% narrower than by G₀W₀ in our tests."], "caution": "The crystal's structure or ground state is in some doubt; see the notes after the results.", "structure": {"cell": {"a": 8.878, "c": 8.691}, "sites": [["Mg", "3a", 0, 0, -0.0031], ["H", "9b", 0.0204, 0.4148, 0.7899], ["H", "9b", 0.0214, 0.1794, 0.2558], ["H", "9b", 0.0318, 0.5543, 0.5031], ["H", "9b", 0.1284, 0.7619, 0.4991], ["Se", "3a", 0, 0, 0.5311], ["O", "9b", 0.0059, 0.8093, 0.8686], ["O", "9b", 0.0536, 0.1912, 0.4408], ["O", "9b", 0.1472, 0.4776, 0.8111]], "relaxed_in": "r²SCAN+rVV10", "starting_structure": "a calculated one from the Materials Project"}, "values": {"filled_shells": {"H 1s": {"electrons_per_atom": 0.4, "centre_eV": -6.77, "lower_mark_eV": -7.6, "upper_mark_eV": -4.0}, "Se 4p": {"electrons_per_atom": 2.1, "centre_eV": -4.15, "lower_mark_eV": -6.4, "upper_mark_eV": -1.0}, "O 2p": {"electrons_per_atom": 5.0, "centre_eV": -3.27, "lower_mark_eV": -7.2, "upper_mark_eV": -0.7}}, "shares_within_0.3_eV_of_the_valence_band_top_percent": {"O 2p": 74, "Se 4p": 12, "H 1s": 2, "the rest": 12}, "shares_within_0.3_eV_of_the_conduction_band_bottom_percent": {"Se 4p": 46, "O 2p": 22, "H 1s": 10, "the rest": 22}, "shares_of_the_highest_filled_state_percent": {"O 2p": 75, "Se 4p": 12, "H 1s": 2, "the rest": 11}, "shares_of_the_lowest_empty_state_percent": {"Se 4p": 47, "O 2p": 22, "H 1s": 10, "the rest": 21}}, "ground_state": {"method": "r²SCAN+rVV10", "program": "our DFT code", "energy_above_hull_meV_per_atom": 0, "magnetic_order": "none"}, "notes_on_the_results": {"notes": ["The remaining notes are on the crystal's structure and ground state.", "Learned potentials relaxed some other structures of this formula and put them higher, and DFT didn't calculate them, so one may still be lower."]}, "run_times": {"this_property": ["Our DFT code, r²SCAN+rVV10 single point with density of states (23 atoms, 5×5×5 k-mesh, 10×10×10 k-mesh for the density of states): 24 s on 16 vCPUs (AMD EPYC)."]}}